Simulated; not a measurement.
{"formula": "Bi2FeCrO6", "space_group": "R3", "property": "band gap and magnetic moments under pressure", "method": {"name": "r²SCAN+U (U = 2.5 eV on Fe and 1 eV on Cr), from cells of slightly less and more volume with the shape and atoms relaxed, at 0 K", "program": "dft", "known_error": "In our tests of r²SCAN on nine mostly stiff crystals without moments, the gap's dE/d ln V was on average 1.0 eV from the measured one and its dE/dP 7 meV per GPa, though a soft crystal's error per GPa can be many times that, and those tests say nothing of a magnet's slopes."}, "notes": ["The slopes leave out spin–orbit coupling, which can change them.", "The remaining notes are on the crystal's structure and ground state.", "In our tests on oxides, the gap in r²SCAN with a U missed measured ones by 0.5 eV on average, and was about as often too wide as too narrow.", "r²SCAN+U can choose the wrong magnetic order, or give one to a crystal that really has none."], "structure": {"cell": {"a": 5.555, "c": 13.759}, "sites": [["Bi", "3a", 0, 0, 0], ["Bi", "3a", 0, 0, 0.4966], ["Fe", "3a", 0, 0, 0.223], ["Cr", "3a", 0, 0, 0.7167], ["O", "9b", 0.1052, 0.3488, 0.787], ["O", "9b", 0.1108, 0.7569, 0.2891]], "relaxed_in": "r²SCAN+U (U = 2.5 eV on Fe and 1 eV on Cr)", "starting_structure": "a calculated one from the Materials Project"}, "values": {"gap_slope_with_pressure_meV_per_GPa": -13.3, "gap_slope_with_log_volume_eV": 1.6, "least_direct_gap_slope_with_log_volume_eV": 2.48, "log_moment_slope_with_log_volume": 0.16, "hydrostatic_bulk_modulus_GPa": 120}, "ground_state": {"method": "r²SCAN+U", "program": "dft", "energy_above_hull_meV_per_atom": 20, "band_gap_eV": 1.83, "band_gap_with_spin_orbit_eV": 1.78, "magnetic_order": "ferrimagnetic"}, "notes_on_the_results": {"notes": ["With 2% less and more volume (steps of 0.02 in ln V), and the shape and atoms relaxed, in the same magnetic order, the pressure changes by +2.56 and −2.24 GPa, which is a bulk modulus of 120 GPa. Each 1% of volume changes a by 0.23% and c by 0.54%.", "The r²SCAN+U gap changes by −34 meV when squeezed and by +30 meV when stretched, so dE/d ln V is 1.60 eV and dE/dP is −13.3 meV per GPa.", "The least direct gap changes by −50 meV when squeezed and by +49 meV when stretched, so its dE/d ln V is 2.48 eV and its dE/dP is −20.7 meV per GPa.", "The integral of the spin density's size, which is 0.77 μB per atom, changes by −0.32% when squeezed and by +0.31% when stretched, so d ln m/d ln V is 0.16. The net moment doesn't change."]}, "run_times": {"this_property": ["r²SCAN+U relaxation in a fixed cell, 5 runs (10 atoms, 7×7×7 k-mesh, spin-polarised): from 16 s (2 steps) to 28 s (7 steps) on 16 vCPUs (AMD EPYC), summing to 1.9 min.", "r²SCAN+U single point with band energies, 3 runs (10 atoms, 7×7×7 k-mesh, bands at 50 k-points, spin-polarised): 11 to 13 s each on 16 vCPUs (AMD EPYC), summing to 35 s.", "Together these used 39 vCPU-minutes."]}}